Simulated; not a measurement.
{"formula": "FrCmCl4", "space_group": "P-1", "property": "lattice thermal conductivity", "of": {"temperature_K": 300}, "method": {"name": "the phonons' Boltzmann equation with three-phonon, four-phonon and isotope scattering but none by spins, and wave-like tunnelling between branches, on forces from r²SCAN+rVV10", "program": "The DFT code, phono3py 4.13 and FourPhonon 1.3, with our own scripts for the force constants"}, "notes": ["The crystal is taken as perfectly ordered, and any mixing of its elements on one kind of site, as in a solid solution, would usually lower the conductivity, and greatly if their masses differ widely.", "The conductivity is a mean over directions, for the perfect lattice as it is at 0 K, whether or not that survives to this temperature.", "The force constants were fitted to the forces in 142 randomly displaced supercells, with Born charges found by perturbation theory with PBEsol+U, on the crystal as relaxed in that, with a U of 4 eV on Cm.", "The forces are those of the antiferromagnetic state that was calculated, at 0 K. Heat that the spins carry is left out, and so is their scattering of phonons. That scattering would lower the lattice's part, above all where the spins are disordered. In our test at 300 K, MnF₂, MnO and MnTe, and NiO and Fe₂O₃ with a U, came out at 0.7 to 1.4 times their measured conductivities, but Cr₂O₃ at 3.4 times.", "The strongest bonds set the cubic forces' share, which says little of a loosely held atom.", "The carriers' medians are weighted by the heat that each mode carries, and that of the free path needn't be the product of the other two. These medians follow whichever modes still carry the heat, so more scattering can raise them.", "Branches are counted from the lowest at each wavevector.", "The phonons' mesh has 693 wavevectors, and a listed mode's share of the heat is that of all its equivalent wavevectors together. The modes nearest Γ also stand for the longer waves that the mesh misses, so their shares, and those of the lowest frequencies, depend on the mesh.", "Tunnelling between branches is in the conductivity, and is left out of the shares of the heat and of the medians.", "An element's sites are numbered in the order in which the structure lists them.", "The heat capacity and the diffusivity too are the vibrations' alone.", "Fr and Cm are each taken as one isotope, and the defects that radioactive decay leaves in a real crystal, which lower its conductivity, are left out.", "Wavevectors q are in the reciprocal axes of the conventional cell.", "The vibrations are calculated without spin–orbit coupling, which can shift them with such heavy atoms.", "We haven't tested the vibrations of any compound of Np, Pu, Am or Cm against measurement.", "The remaining notes are on the crystal's structure and ground state.", "Nearly all the compounds of Cm and Fr from which the hull is built are copies of like elements' compounds, so a missing competing phase is likelier than usual.", "The gap of a halide in r²SCAN+rVV10 is typically 25 to 35% too narrow, by our tests.", "With spin–orbit coupling a gap in r²SCAN+rVV10 is usually too narrow, so it needn't be nearer the real one than the gap without.", "r²SCAN+rVV10 can choose the wrong magnetic order, or give one to a crystal that really has none."], "caution": "Some of these results are doubtful; see the notes after them.", "values": {"conductivity_W_per_m_K": 0.59, "conductivity_by_axis_W_per_m_K": {"a": 0.5, "b": 0.68, "c": 0.56}, "principal_conductivities_W_per_m_K": [0.45, 0.55, 0.79], "isotopically_pure_conductivity_W_per_m_K": 0.6, "conductivity_in_100_nm_grains_W_per_m_K": 0.49, "conductivity_by_axis_within_one_100_nm_grain_W_per_m_K": {"a": 0.43, "b": 0.56, "c": 0.46}, "frequency_below_which_heat_is_carried_in_100_nm_grains_cm-1": {"50%": 22, "90%": 83}, "percent_of_heat_by_the_lowest_three_branches_in_100_nm_grains": 66, "lattice_thermal_diffusivity_mm2_per_s": 0.47, "isochoric_heat_capacity_MJ_per_m3_K": 1.27, "heat_carriers": {"median_free_path_nm": 15, "median_speed_km_per_s": 1.3, "median_lifetime_ps": 10, "percent_of_heat_capacity_that_carries_half_the_heat": 0.79}, "frequency_below_which_heat_is_carried_cm-1": {"50%": 20, "90%": 71}, "percent_of_heat_by_frequency_cm-1": {"0 to 20": 51, "20 to 40": 29, "40 to 60": 8, "60 to 80": 3, "80 to 100": 2, "100 to 120": 1, "120 to 140": 1, "140 to 160": 0, "over 160": 5}, "percent_of_heat_by_branch": {"1": 24, "2": 25, "3": 23, "4": 3, "5": 6, "6": 3, "7 to 36": 16}, "modes_that_carry_the_most_heat": [{"branch": 3, "at": "q = (0, 1/9, 0)", "equivalent_wavevectors": 2, "frequency_cm-1": 15, "speed_km_per_s": 2.7, "lifetime_ps": 37, "percent_of_heat": 3.3}, {"branch": 3, "at": "q = (1/11, 0, 0)", "equivalent_wavevectors": 2, "frequency_cm-1": 11, "speed_km_per_s": 2.7, "lifetime_ps": 41, "percent_of_heat": 3.1}, {"branch": 3, "at": "q = (0, 0, 1/7)", "equivalent_wavevectors": 2, "frequency_cm-1": 14, "speed_km_per_s": 2.6, "lifetime_ps": 33, "percent_of_heat": 2.9}, {"branch": 1, "at": "q = (0, 1/9, 0)", "equivalent_wavevectors": 2, "frequency_cm-1": 6, "speed_km_per_s": 1.4, "lifetime_ps": 80, "percent_of_heat": 1.9}, {"branch": 3, "at": "q = (1/11, −1/9, 0)", "equivalent_wavevectors": 2, "frequency_cm-1": 14, "speed_km_per_s": 2.5, "lifetime_ps": 24, "percent_of_heat": 1.6}, {"branch": 2, "at": "q = (1/11, 0, 1/7)", "equivalent_wavevectors": 2, "frequency_cm-1": 11, "speed_km_per_s": 2.0, "lifetime_ps": 41, "percent_of_heat": 1.6}, {"branch": 2, "at": "q = (0, 1/9, 0)", "equivalent_wavevectors": 2, "frequency_cm-1": 9, "speed_km_per_s": 1.6, "lifetime_ps": 42, "percent_of_heat": 1.4}, {"branch": 2, "at": "q = (0, 0, 1/7)", "equivalent_wavevectors": 2, "frequency_cm-1": 8, "speed_km_per_s": 1.6, "lifetime_ps": 41, "percent_of_heat": 1.3}], "heat_capacity_weighted_anharmonic_linewidth_percent_of_frequency": 5.7, "cubic_forces_at_classical_thermal_displacements_percent_of_harmonic": 24, "four_phonon_percent_of_heat_carrying_phonons_scattering": 14, "tunnelling_percent_of_conductivity": 19}, "structure": {"cell": {"a": 6.49, "b": 6.951, "c": 8.561, "alpha": 90.1, "beta": 96.81, "gamma": 100.83}, "sites": [["Fr", "2i", 0.2464, 0.2787, 0.0493], ["Cm", "2i", 0.1882, 0.7967, 0.4474], ["Cl", "2i", 0.1001, -0.0033, 0.7041], ["Cl", "2i", 0.1233, 0.5138, 0.6819], ["Cl", "2i", 0.304, 0.7806, 0.1545], ["Cl", "2i", 0.4076, 0.2041, 0.4363]], "relaxed_in": "r²SCAN+rVV10", "starting_structure": "a guess, made by putting other elements into another crystal's structure, with its cell estimated from like compounds, by learned potentials and a fit to DFT's volumes"}, "ground_state": {"method": "r²SCAN+rVV10", "program": "dft", "energy_above_hull_meV_per_atom": 10, "magnetic_order": "antiferromagnetic"}, "notes_on_the_results": {"notes": ["The direction of the lowest principal value lies 22° from a.", "The conductivity would be 14% higher without four-phonon scattering, and 1% lower in the relaxation-time approximation.", "Our own correction for the longest sound waves, which phono3py's mesh samples poorly, gives 11% of the conductivity.", "The grains' walls are taken to scatter every phonon. The conductivity in grains includes 0.11 W/(m K) of tunnelling, which was calculated again with the walls' scattering added to the modes' widths. The values by axis within one grain include tunnelling.", "Tunnelling isn't calculated again for the mean values without four-phonon scattering and with one isotope of each element, but is held at 0.11 W/(m K).", "By the fitted force constants, the lowest optical mode at Γ is 30 cm⁻¹, moving the atoms mostly along a, with 60% of its kinetic energy on Fr, 27% on Cm and 13% on Cl; and the lowest mode of the waves that double the cell, at q = (0, 0, 1/2), is 17 cm⁻¹, moving the atoms mostly along a, with 64% of its kinetic energy on Cm and 30% on Cl (10% on Cl2). Under 40 cm⁻¹ the fit can be off by tens of cm⁻¹, and can hide a weak instability. A mode can be low because its atoms are heavy, so these shares needn't show which atom is held most loosely.", "At 300 K its phonons are strongly damped. Heat then also shifts their frequencies, which is left out, and can change the value by a third or more.", "A separate calculation of its harmonic spectrum, by frozen waves, found no imaginary mode at its own wavevectors."], "on_the_method": {"known_error": "In our test of r²SCAN near 300 K on 7 crystals with such strongly damped phonons, it was typically a factor of 1.4 from the measured value, and mostly too low. None of those was a metal or a magnet, or held hydrogen."}}, "run_times": {"this_property": ["Drawing of randomly displaced supercells: 2 s on 4 vCPUs (AMD EPYC).", "r²SCAN+rVV10 single point, 146 runs (spin-polarised): from 63 s (36 atoms, 4 k-points) to 4.0 min (60 atoms, 4 k-points) on 16 vCPUs (AMD EPYC), summing to 5.3 h.", "PBEsol+U single point (12 atoms, 24 k-points, spin-polarised): 28 s on 4 vCPUs (AMD EPYC).", "PBEsol+U single point (12 atoms, 120 k-points, spin-polarised): 35 s on 16 vCPUs (AMD EPYC).", "PBEsol+U relaxation (12 atoms, 24 k-points, spin-polarised, 8 steps): 50 s on 16 vCPUs (AMD EPYC).", "PBEsol+U single point with band energies, 2 runs (12 atoms, 120 k-points, spin-polarised): 33 s (bands at 22 k-points) and 48 s (bands at 105 k-points) on 16 vCPUs (AMD EPYC).", "PBEsol+U DFPT permittivity and Born charges with their ground state (12 atoms, 30 k-points, 96-point k-mesh for the field's response in a reduced basis, spin-polarised): 2.0 min on 16 vCPUs (AMD EPYC).", "phono3py and FourPhonon, phonon Boltzmann transport with three-phonon scattering and randomly sampled four-phonon processes, after a fit of force constants to given forces (12 atoms, 693 three-phonon q-points): 7.1 min on 16 vCPUs (AMD EPYC).", "Together these used 88 vCPU-hours."]}}